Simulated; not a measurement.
{"formula": "ZrSnS4", "space_group": "C2/m", "property": "infrared spectrum", "method": {"name": "r²SCAN+rVV10, from the harmonic vibrations at Γ and the Born charges, with the response to a field in r²SCAN", "program": "dft", "known_error": "In our tests of r²SCAN on 200 measured infrared and Raman lines of 41 crystals, half of the frequencies were within 1.6% and nine in ten within 7%, soft ones worst, but no intensity was compared with a measurement."}, "notes": ["By symmetry, the optical modes are 4Ag + 2Bg, seen in Raman spectra alone; and 3Au + 6Bu, seen in infrared spectra alone.", "Only a few kinds of bond are examined in naming a mode's motion, so it may also stretch others.", "The lines are at their harmonic, transverse frequencies. Stability away from Γ wasn't calculated. Intensities are areas, averaged over directions and for a mole of the formula as it's written. A relative one has the largest as 100, and is null where symmetry forbids the line. Brackets give the direction of the field that is absorbed. Only the main shares of the kinetic energy are given.", "The values leave out spin–orbit coupling."], "caution": "Some of these results are doubtful; see the notes after them.", "structure": {"cell": {"a": 13.367, "b": 3.657, "c": 6.417, "beta": 117.48}, "sites": [["Zr", "2a", 0, 0, 0], ["Sn", "2d", 0, 0.5, 0.5], ["S", "4i", 0.123, 0, 0.4576], ["S", "4i", 0.3773, 0, 0.0445]], "relaxed_in": "r²SCAN+rVV10", "starting_structure": "a calculated one from the Alexandria database"}, "values": {"infrared_active_lines": 9, "strongest_line_cm-1": 153, "its_intensity_km_per_mol": 1719, "total_intensity_km_per_mol": 4045, "highest_polar_longitudinal_frequency_cm-1": 352, "lines": [{"frequency_cm-1": 43, "symmetry": "Bu (⊥ b)", "relative_intensity": 0, "raman_active": false, "kinetic_energy": "Zr 47%, Sn 42%"}, {"frequency_cm-1": 61, "symmetry": "Au (∥ b)", "relative_intensity": 9, "raman_active": false, "kinetic_energy": "Zr 58%, Sn 30%"}, {"frequency_cm-1": 127, "symmetry": "Bu (⊥ b)", "relative_intensity": 4, "raman_active": false, "kinetic_energy": "Zr 42%, S 37%, Sn 21%"}, {"frequency_cm-1": 153, "symmetry": "Bu (⊥ b)", "relative_intensity": 100, "raman_active": false, "kinetic_energy": "S 63%, Sn 27%", "motion": "stretches Sn–S and Zr–S"}, {"frequency_cm-1": 168, "symmetry": "Au (∥ b)", "relative_intensity": 99, "raman_active": false, "kinetic_energy": "S 72%", "motion": "stretches Zr–S"}, {"frequency_cm-1": 206, "symmetry": "Bg", "relative_intensity": null, "raman_active": true, "kinetic_energy": "S 100%", "motion": "stretches Sn–S"}, {"frequency_cm-1": 207, "symmetry": "Ag", "relative_intensity": null, "raman_active": true, "kinetic_energy": "S 100%", "motion": "stretches Sn–S"}, {"frequency_cm-1": 234, "symmetry": "Au (∥ b)", "relative_intensity": 8, "raman_active": false, "kinetic_energy": "S 78%, Sn 21%", "motion": "stretches Sn–S"}, {"frequency_cm-1": 248, "symmetry": "Bg", "relative_intensity": null, "raman_active": true, "kinetic_energy": "S 100%", "motion": "stretches Zr–S"}, {"frequency_cm-1": 260, "symmetry": "Bu (⊥ b)", "relative_intensity": 4, "raman_active": false, "kinetic_energy": "S 88%", "motion": "stretches Sn–S"}, {"frequency_cm-1": 261, "symmetry": "Ag", "relative_intensity": null, "raman_active": true, "kinetic_energy": "S 100%", "motion": "stretches Zr–S"}, {"frequency_cm-1": 300, "symmetry": "Ag", "relative_intensity": null, "raman_active": true, "kinetic_energy": "S 100%", "motion": "stretches Sn–S"}, {"frequency_cm-1": 313, "symmetry": "Bu (⊥ b)", "relative_intensity": 2, "raman_active": false, "kinetic_energy": "S 62%, Zr 22%, Sn 16%", "motion": "stretches Zr–S and Sn–S"}, {"frequency_cm-1": 329, "symmetry": "Ag", "relative_intensity": null, "raman_active": true, "kinetic_energy": "S 100%", "motion": "stretches Zr–S"}, {"frequency_cm-1": 336, "symmetry": "Bu (⊥ b)", "relative_intensity": 9, "raman_active": false, "kinetic_energy": "S 63%, Zr 22%", "motion": "stretches Zr–S"}]}, "ground_state": {"method": "r²SCAN+rVV10", "program": "dft", "energy_above_hull_meV_per_atom": 67, "magnetic_order": "none"}, "notes_on_the_results": {"notes": ["The second strongest line, at 168 cm⁻¹, is 99% as strong as the strongest, so a small error could make them change places.", "The Born charges, as means over directions and each element's atoms, are 5.34 for Zr, 4.04 for Sn and −2.35 for S. A line's dipole needn't follow from the mean Born charges, since their principal values run from 1.98 to 7.54 for Zr, from 1.56 to 5.79 for Sn and from −3.71 to −0.80 for S.", "The remaining notes are on the crystal's structure and ground state.", "In r²SCAN+rVV10, a gap as narrow as this crystal's is often half the real one, or less."]}, "run_times": {"this_property": ["r²SCAN+rVV10 finite-difference Γ-point phonons with their ground state (6 atoms, 200 k-points): 56 s on 16 vCPUs (Intel Xeon).", "r²SCAN DFPT permittivity and Born charges with their ground state (6 atoms, 200 k-points, further k-points of its own for the field's response): 46 s on 16 vCPUs (Intel Xeon).", "Together these used 27 vCPU-minutes."]}}